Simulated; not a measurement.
{"series": "Ions by the loss of Me from MoMeX, in the gas", "what_changes": "the ligand X", "about": "These values are gathered from the members' own records, and the series may have further members that aren't given here. A pair of members is compared in the methods that have both. The methods disagree on it if two put it in opposite orders, each by more than any stated margin, and it's otherwise too close to tell if one is within that margin. Signs are counted likewise. A percentage is null where the mean size is within the margin. Agreement between methods doesn't show that they're right.", "quantities": [{"quantity": "the threshold at 0 K of dissociative attachment, with the electron on what is lost, in eV", "methods_and_checks": ["A threshold is the least energy that an electron has to bring for the parts at rest, with no barrier or resonance calculated, and a negative one means that the step gives out energy. Single points in PySCF, in a triple-zeta basis with diffuse functions (quadruple zeta for CCSD(T)), on ωB97X-D3(BJ) structures, with a shared spin–orbit shift and, unless the value is vertical, zero-point energy. A member may never have been made. Each ion has the lowest form that any start reached. Other isomers weren't searched for, and may lie lower. Thresholds of attachment aren't checked against measurements."], "members": [{"member": "e⁻ + MoCpMe → MoCp + CH3⁻ (X = Cp)", "ωB97M-V": 2.98, "PBE0-D3(BJ)": 3.06, "r²SCAN-D4": 2.95, "B2GP-PLYP-D3(BJ)": 3.21, "CCSD(T)": 3.1}, {"member": "e⁻ + MoMe2 → MoMe + CH3⁻ (X = Me)", "ωB97M-V": 2.3, "PBE0-D3(BJ)": 2.36, "r²SCAN-D4": 2.33, "B2GP-PLYP-D3(BJ)": 2.37, "CCSD(T)": 2.25}, {"member": "e⁻ + MoMeF → MoF + CH3⁻ (X = F)", "ωB97M-V": 2.39, "PBE0-D3(BJ)": 2.48, "r²SCAN-D4": 2.44, "B2GP-PLYP-D3(BJ)": 2.49, "CCSD(T)": 2.37}, {"member": "e⁻ + MoMeCl → MoCl + CH3⁻ (X = Cl)", "ωB97M-V": 2.27, "PBE0-D3(BJ)": 2.37, "r²SCAN-D4": 2.35, "B2GP-PLYP-D3(BJ)": 2.37, "CCSD(T)": 2.26}], "agreement": {"margin": 0.05, "all methods": {"on_each_member's_sign": {"agree": 4, "disagree": 0}, "on_each_pair's_order": {"agree": 5, "disagree": 0, "too_close_to_tell": 1}}, "PBE0-D3(BJ) against ωB97M-V": {"on_each_member's_sign": {"agree": 4, "disagree": 0}, "on_each_pair's_order": {"agree": 5, "disagree": 0, "too_close_to_tell": 1}, "mean_difference": 0.0825, "mean_absolute_difference_as_percent_of_the_mean_size": 3.3, "mean_absolute_difference_in_changes_between_members_as_percent_of_their_mean_size": 5.9}, "r²SCAN-D4 against ωB97M-V": {"on_each_member's_sign": {"agree": 4, "disagree": 0}, "on_each_pair's_order": {"agree": 5, "disagree": 0, "too_close_to_tell": 1}, "mean_difference": 0.0325, "mean_absolute_difference_as_percent_of_the_mean_size": 1.9, "mean_absolute_difference_in_changes_between_members_as_percent_of_their_mean_size": 15.8}, "B2GP-PLYP-D3(BJ) against ωB97M-V": {"on_each_member's_sign": {"agree": 4, "disagree": 0}, "on_each_pair's_order": {"agree": 5, "disagree": 0, "too_close_to_tell": 1}, "mean_difference": 0.125, "mean_absolute_difference_as_percent_of_the_mean_size": 5.0, "mean_absolute_difference_in_changes_between_members_as_percent_of_their_mean_size": 21.6}, "CCSD(T) against ωB97M-V": {"on_each_member's_sign": {"agree": 4, "disagree": 0}, "on_each_pair's_order": {"agree": 5, "disagree": 0, "too_close_to_tell": 1}, "mean_difference": 0.01, "mean_absolute_difference_as_percent_of_the_mean_size": 2.0, "mean_absolute_difference_in_changes_between_members_as_percent_of_their_mean_size": 23.4}}}, {"quantity": "the threshold at 0 K of dissociative ionisation, in eV", "methods_and_checks": ["A threshold is the least energy that an electron has to bring for the parts at rest, with no barrier or resonance calculated, and a negative one means that the step gives out energy. Single points in PySCF, in a triple-zeta basis with diffuse functions (quadruple zeta for CCSD(T)), on ωB97X-D3(BJ) structures, with a shared spin–orbit shift and, unless the value is vertical, zero-point energy. A member may never have been made. Each ion has the lowest form that any start reached. Other isomers weren't searched for, and may lie lower. The check that follows covers only the members that are marked as within it. On 16 measured thresholds of dissociative ionisation (of halomethanes, three hydrides and three carbonyls), ωB97M-V is off by a mean of 0.25 eV (2.1%), which passes the limit of 3% that was set beforehand, as do its trends."], "members": [{"member": "e⁻ + MoCpMe → MoCp⁺ + CH3 + 2 e⁻ (X = Cp)", "ωB97M-V": 8.78, "PBE0-D3(BJ)": 8.77, "r²SCAN-D4": 8.75, "B2GP-PLYP-D3(BJ)": 8.79, "CCSD(T)": 8.92}, {"member": "e⁻ + MoMe2 → MoMe⁺ + CH3 + 2 e⁻ (X = Me)", "ωB97M-V": 9.51, "PBE0-D3(BJ)": 9.63, "r²SCAN-D4": 9.75, "B2GP-PLYP-D3(BJ)": 9.57, "CCSD(T)": 9.66}, {"member": "e⁻ + MoMeF → MoF⁺ + CH3 + 2 e⁻ (X = F)", "ωB97M-V": 10.3, "PBE0-D3(BJ)": 10.45, "r²SCAN-D4": 10.57, "B2GP-PLYP-D3(BJ)": 10.34, "CCSD(T)": 10.43}, {"member": "e⁻ + MoMeCl → MoCl⁺ + CH3 + 2 e⁻ (X = Cl)", "ωB97M-V": 10.32, "PBE0-D3(BJ)": 10.43, "r²SCAN-D4": 10.53, "B2GP-PLYP-D3(BJ)": 10.36, "CCSD(T)": 10.45}], "agreement": {"margin": 0.05, "all methods": {"on_each_member's_sign": {"agree": 4, "disagree": 0}, "on_each_pair's_order": {"agree": 5, "disagree": 0, "too_close_to_tell": 1}}, "PBE0-D3(BJ) against ωB97M-V": {"on_each_member's_sign": {"agree": 4, "disagree": 0}, "on_each_pair's_order": {"agree": 5, "disagree": 0, "too_close_to_tell": 1}, "mean_difference": 0.0925, "mean_absolute_difference_as_percent_of_the_mean_size": 1.0, "mean_absolute_difference_in_changes_between_members_as_percent_of_their_mean_size": 9.1}, "r²SCAN-D4 against ωB97M-V": {"on_each_member's_sign": {"agree": 4, "disagree": 0}, "on_each_pair's_order": {"agree": 5, "disagree": 0, "too_close_to_tell": 1}, "mean_difference": 0.172, "mean_absolute_difference_as_percent_of_the_mean_size": 1.9, "mean_absolute_difference_in_changes_between_members_as_percent_of_their_mean_size": 17.2}, "B2GP-PLYP-D3(BJ) against ωB97M-V": {"on_each_member's_sign": {"agree": 4, "disagree": 0}, "on_each_pair's_order": {"agree": 5, "disagree": 0, "too_close_to_tell": 1}, "mean_difference": 0.0375, "mean_absolute_difference_as_percent_of_the_mean_size": 0.4, "mean_absolute_difference_in_changes_between_members_as_percent_of_their_mean_size": 2.8}, "CCSD(T) against ωB97M-V": {"on_each_member's_sign": {"agree": 4, "disagree": 0}, "on_each_pair's_order": {"agree": 5, "disagree": 0, "too_close_to_tell": 1}, "mean_difference": 0.137, "mean_absolute_difference_as_percent_of_the_mean_size": 1.4, "mean_absolute_difference_in_changes_between_members_as_percent_of_their_mean_size": 1.3}}}, {"quantity": "the threshold at 0 K of dissociative attachment, with the electron on what remains, in eV", "methods_and_checks": ["A threshold is the least energy that an electron has to bring for the parts at rest, with no barrier or resonance calculated, and a negative one means that the step gives out energy. Single points in PySCF, in a triple-zeta basis with diffuse functions (quadruple zeta for CCSD(T)), on ωB97X-D3(BJ) structures, with a shared spin–orbit shift and, unless the value is vertical, zero-point energy. A member may never have been made. Each ion has the lowest form that any start reached. Other isomers weren't searched for, and may lie lower. Thresholds of attachment aren't checked against measurements."], "members": [{"member": "e⁻ + MoCpMe → MoCp⁻ + CH3 (X = Cp)", "ωB97M-V": 2.09, "PBE0-D3(BJ)": 2.02, "r²SCAN-D4": 1.76, "B2GP-PLYP-D3(BJ)": 2.21, "CCSD(T)": 2.03}, {"member": "e⁻ + MoMe2 → MoMe⁻ + CH3 (X = Me)", "note": "In the reference determinant of B2GP-PLYP-D3(BJ), MoMe⁻ is a mixture of spins (⟨S²⟩ is 6.60, against 6.00 for a pure quintet), which makes B2GP-PLYP-D3(BJ) less sure.", "ωB97M-V": 1.77, "PBE0-D3(BJ)": 1.93, "r²SCAN-D4": 1.85, "B2GP-PLYP-D3(BJ)": 1.87, "CCSD(T)": 1.67}, {"member": "e⁻ + MoMeF → MoF⁻ + CH3 (X = F)", "note": "The methods disagree on the spin of MoF⁻: the septet is lower in r²SCAN-D4, by up to 0.07 eV. The relaxed MoF⁻ is taken as the quintet in every method.", "ωB97M-V": 1.56, "PBE0-D3(BJ)": 1.76, "r²SCAN-D4": 1.7, "B2GP-PLYP-D3(BJ)": 1.65, "CCSD(T)": 1.48}, {"member": "e⁻ + MoMeCl → MoCl⁻ + CH3 (X = Cl)", "note": "The quintet of MoCl⁻ lies too close to its septet to be sure of its spin.", "ωB97M-V": 1.2, "PBE0-D3(BJ)": 1.16, "r²SCAN-D4": 1.05, "B2GP-PLYP-D3(BJ)": 1.25, "CCSD(T)": 1.08}], "agreement": {"margin": 0.05, "all methods": {"on_each_member's_sign": {"agree": 4, "disagree": 0}, "on_each_pair's_order": {"agree": 5, "disagree": 1}}, "PBE0-D3(BJ) against ωB97M-V": {"on_each_member's_sign": {"agree": 4, "disagree": 0}, "on_each_pair's_order": {"agree": 6, "disagree": 0}, "mean_difference": 0.0625, "mean_absolute_difference_as_percent_of_the_mean_size": 7.1, "mean_absolute_difference_in_changes_between_members_as_percent_of_their_mean_size": 35.1}, "r²SCAN-D4 against ωB97M-V": {"on_each_member's_sign": {"agree": 4, "disagree": 0}, "on_each_pair's_order": {"agree": 5, "disagree": 1}, "mean_difference": -0.065, "mean_absolute_difference_as_percent_of_the_mean_size": 10.6, "mean_absolute_difference_in_changes_between_members_as_percent_of_their_mean_size": 56.9}, "B2GP-PLYP-D3(BJ) against ωB97M-V": {"on_each_member's_sign": {"agree": 4, "disagree": 0}, "on_each_pair's_order": {"agree": 6, "disagree": 0}, "mean_difference": 0.09, "mean_absolute_difference_as_percent_of_the_mean_size": 5.4, "mean_absolute_difference_in_changes_between_members_as_percent_of_their_mean_size": 7.6}, "CCSD(T) against ωB97M-V": {"on_each_member's_sign": {"agree": 4, "disagree": 0}, "on_each_pair's_order": {"agree": 6, "disagree": 0}, "mean_difference": -0.09, "mean_absolute_difference_as_percent_of_the_mean_size": 5.4, "mean_absolute_difference_in_changes_between_members_as_percent_of_their_mean_size": 6.9}}}]}